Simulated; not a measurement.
{"formula": "CsPaP2", "space_group": "R-3m", "property": "refractive index and optical absorption", "method": {"name": "r²SCAN+rVV10 by independent particles, moved to HSE06's gap, without excitons, local fields, phonons or spin–orbit coupling", "program": "dft", "known_error": "In our tests on 54 crystals with direct gaps over 1.2 eV, it missed the refractive index measured below the gap by 3% on average, while Abbe numbers were about a quarter too high, and absorption near the edge was often only half the measured."}, "notes": ["If p, d or f levels of Pa form a band edge, spin–orbit coupling mixes them, which can brighten a weak or forbidden transition, though not one that parity forbids. r²SCAN+rVV10 misplaces the f levels of Pa, so the transitions from or to them are unreliable.", "The onsets share the error of HSE06's gap. In our three tests on gaps that end in an empty f level, HSE06 without spin–orbit coupling lay 0 to 1.1 eV above the measured optical gap.", "Coordinates of k are in the reciprocal axes of the conventional cell.", "The remaining notes are on the crystal's structure and ground state.", "Few compounds of Pa have been made, so a missing competing phase is likelier than usual.", "The gap in r²SCAN+rVV10 is typically 20 to 30% too narrow, by our tests.", "With spin–orbit coupling a gap in r²SCAN+rVV10 is usually too narrow, so it needn't be nearer the real one than the gap without."], "structure": {"cell": {"a": 4.17, "c": 24.366}, "sites": [["Cs", "3a", 0, 0, 0], ["Pa", "3b", 0, 0, 0.5], ["P", "6c", 0, 0, 0.2226]], "relaxed_in": "r²SCAN+rVV10", "starting_structure": "a calculated one from the Alexandria database"}, "values": {"refractive_index_at_long_wavelengths": 2.97, "electronic_permittivity": 8.84, "refractive_index_at_589_nm": 4.23, "refractive_index_at_589_nm_by_polarisation": {"across c": 4.62, "along c": 3.33}, "birefringence_at_long_wavelengths": 0.531, "birefringence_at_589_nm": 1.294, "abbe_number": null, "onset_of_direct_absorption_at_1_per_μm_eV": 2.07, "onset_above_band_gap_eV": 0.09, "onset_of_direct_absorption_at_10_per_μm_eV": 2.22, "direct_absorption_at_589_nm_per_μm": 2.9, "efficiency_of_an_ideal_solar_cell_0.5_μm_thick_by_direct_absorption_percent": 19.9}, "ground_state": {"method": "r²SCAN+rVV10", "program": "dft", "energy_above_hull_meV_per_atom": 0, "magnetic_order": "none"}, "notes_on_the_results": {"notes": ["Every transition is moved up by 0.59 eV, which makes the least direct gap 2.07 eV, as in HSE06. The band gap in HSE06 is 1.98 eV, and without phonons nothing is absorbed between the two.", "The transition across r²SCAN+rVV10's least direct gap, at a point near k = (0.29, 0, 1.03), is weak: its Kane energy 2|p|²/m is 0.10 eV, as a mean over polarisations (0.15 across c and 0.01 along c). The first transition at that point whose mean Kane energy is 1 eV or more lies 0.28 eV higher.", "The polarisations' onsets lie close together: their spread, from where one reaches 1 per μm to where all do, is 0.02 eV.", "Up to 9 eV, the mean ε₂, smoothed by 0.1 eV, has peaks of 15 at 2.5 eV, 12 at 3.0 eV, 10 at 3.6 eV and 7.8 at 7.2 eV.", "Light of 589 nm lies above the direct gap, so the index there is the real part of a complex one, which we haven't tested and which can change fast with the wavelength. The mean index doesn't rise from 656 nm to 486, where it is 3.64 and 3.13, so it has no Abbe number.", "Sunlight (AM1.5G) offers 15.1 mA/cm² above the band gap of 1.98 eV, of which a film 500 nm thick on a mirror, with no reflection at its front, absorbs 12.9 by direct transitions. With only the radiative loss of a perfect absorber with that gap, a film's efficiency would be 19.9%."]}, "run_times": {"this_property": ["HSE06 single point with band energies (4 atoms, 196 k-points, bands at 9 k-points): 94 s on 16 vCPUs (Intel Xeon).", "r²SCAN+rVV10 single point with independent-particle optics (4 atoms, 196 k-points, 51 bands, k·p interpolation between the k-points): 13 s on 4 vCPUs (AMD EPYC).", "r²SCAN+rVV10 single point with independent-particle optics (4 atoms, 196 k-points, 1 k-point for the optics, 20 empty bands): 8 s on 4 vCPUs (AMD EPYC).", "Together these used 26 vCPU-minutes."]}}